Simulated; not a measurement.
{"formula": "RbK3Cu2P2", "space_group": "Pm", "property": "electric field gradients and quadrupole couplings", "method": {"name": "r²SCAN+rVV10", "program": "dft", "known_error": "In our tests on 74 crystals, 83 quadrupole couplings of various elements lay typically 10% from the measured ones, and within 25% four times in five, though small ones can be far off."}, "notes": ["The gradients are for atoms at rest. Vzz is the tensor's principal value of largest size. A coupling is the size of eQVzz/h, for the isotope's tabulated quadrupole moment Q (Stone, IAEA, INDC(NDS)-0833, 2021). A site's number counts its element's sites in the structure's order.", "The remaining notes are on the crystal's structure and ground state.", "The gap in r²SCAN+rVV10 is typically 20 to 30% too narrow, by our tests."], "values": {"sites": {"Rb": {"Vzz_1e21_V_per_m2": -4.19, "asymmetry": 0.32, "isotope": "87Rb", "quadrupole_coupling_size_MHz": 13.5, "highest_NQR_line_MHz": 6.87}, "K1": {"Vzz_1e21_V_per_m2": -1.02, "asymmetry": 0.07, "isotope": "39K", "quadrupole_coupling_size_MHz": 1.48, "highest_NQR_line_MHz": 0.741}, "K2": {"Vzz_1e21_V_per_m2": -1.63, "asymmetry": 0.27, "isotope": "39K", "quadrupole_coupling_size_MHz": 2.38, "highest_NQR_line_MHz": 1.2}, "K3": {"Vzz_1e21_V_per_m2": -0.96, "asymmetry": 0.01, "isotope": "39K", "quadrupole_coupling_size_MHz": 1.39, "highest_NQR_line_MHz": 0.697}, "Cu": {"Vzz_1e21_V_per_m2": -10.2, "asymmetry": 0.02, "Vzz_axis": "towards a neighbouring P", "isotope": "63Cu", "quadrupole_coupling_size_MHz": 54.5, "highest_NQR_line_MHz": 27.3}, "P1": {"Vzz_1e21_V_per_m2": -0.93, "asymmetry": 0.32}, "P2": {"Vzz_1e21_V_per_m2": -0.67, "asymmetry": 0.34}}}, "structure": {"cell": {"a": 6.032, "b": 5.714, "c": 6.351, "beta": 106.67}, "sites": [["Rb", "1a", 0, 0, 0], ["K", "1a", 0.3456, 0, 0.6722], ["K", "1b", 0.0764, 0.5, 0.3662], ["K", "1b", 0.7354, 0.5, 0.6958], ["Cu", "2c", 0.5428, 0.251, 0.1863], ["P", "1a", 0.7605, 0, 0.4259], ["P", "1b", 0.3216, 0.5, 0.9476]], "relaxed_in": "r²SCAN+rVV10", "starting_structure": "a calculated one from the Open Quantum Materials Database"}, "ground_state": {"method": "r²SCAN+rVV10", "program": "dft", "energy_above_hull_meV_per_atom": 3, "magnetic_order": "none"}, "notes_on_the_results": {"notes": ["Among the atoms of Cu, Vzz lies along 2 different directions.", "By Löwdin's projections, Cu's d orbitals hold 9.79 electrons, and dxy + dx²−y² − (dxz + dyz)/2 − dz² is +0.15, with z along the axis of Vzz. These counts move charge from anions to cations, so they compare only between sites with like neighbours, and to about 0.03 electron. A positive imbalance makes Vzz more positive, but uneven p orbitals, which aren't counted, often outweigh it."]}, "run_times": {"this_property": ["r²SCAN+rVV10 single point with electric field gradients (8 atoms, 180 k-points): 38 s on 4 vCPUs (Intel Xeon).", "r²SCAN+rVV10 single point (8 atoms, 180 k-points): 41 s on 4 vCPUs (Intel Xeon).", "Together these used 5.3 vCPU-minutes."]}}